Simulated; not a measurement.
{"formula": "RhAgIn2", "space_group": "P4/mmm", "property": "relaxed structure and formation energy", "method": {"name": "r²SCAN", "program": "dft", "known_error": "On alloys and other crystals with few anions or none in our tests, it missed measured formation enthalpies by 0.05 eV per atom and volumes by 1.5% on average. Its competing phases and elements may have used any of our builds. Put on one zero, their energies agreed within 0.13 meV per atom in nine of ten, but about one magnetic run in fifty ended in another state."}, "notes": ["A learned potential took the relaxation's first steps, and DFT finished it. No distortion of lower symmetry was looked for, except any that an order of spins or orbitals brings, so the crystal may be unstable against one.", "The hull is built from a list of measured and predicted phases of these elements, in the same method. Most of those were relaxed by a learned potential and then loosely by DFT, which in a few left the potential's cell as it was.", "In our tests the cohesive energies of 22 transition metals missed by 0.4 eV per atom on average, and a compound carries its elements' errors in proportion.", "The states at the Fermi level are averaged over about 0.1 eV.", "The formation energy is relative to fcc Rh, fcc Ag and tetragonal In.", "Our list of phases has no other structure of this formula, so none was compared."], "caution": "Some of these results are doubtful; see the notes after them.", "values": {"formation_energy_eV_per_atom": -0.217, "energy_above_hull_meV_per_atom": 114, "cohesive_energy_eV_per_atom": 3.49, "band_gap_eV": 0.0, "states_at_fermi_level_per_eV_per_atom": 0.52, "unenhanced_sommerfeld_coefficient_mJ_per_K2_per_mol_of_atoms": 1.23, "density_g_per_cm3": 10.06, "volume_Å3_per_atom": 18.18, "magnetic_order": "none", "list_of_orders": [{"order": "parallel spins (0.2 μB on Rh)", "energy_meV_per_magnetic_atom": -4.0}, {"order": "no moments", "energy_meV_per_magnetic_atom": 0}], "dimensions_of_bonding": 3, "is_polar": false, "nearest_neighbours_Å": {"Rh–In": 2.79, "Ag–In": 2.96}, "neighbours": {"Rh": "8 In at 2.79 Å and 4 Rh at 3.24 Å", "Ag": "8 In at 2.96 Å and 4 Ag at 3.24 Å", "In": "4 Rh at 2.79 Å, 4 Ag at 2.96 Å and 5 In (1 at 3.18 and 4 at 3.24 Å)"}, "shortest_distances_of_other_pairs_Å": {"Rh–Ag": 3.47}, "lowest_mixture_of_other_formulas": [{"formula": "RhIn3", "space_group": "P4_2/mnm", "share_of_atoms": 0.365, "formation_energy_eV_per_atom": -0.392, "structure_is_from": "the Materials Project"}, {"formula": "Rh5In6", "space_group": "P-3m1", "share_of_atoms": 0.349, "formation_energy_eV_per_atom": -0.512, "structure_is_from": "our own calculations"}, {"formula": "Ag7In", "space_group": "Fm-3m", "share_of_atoms": 0.286, "formation_energy_eV_per_atom": -0.032, "structure_is_from": "Alexandria"}], "energy_above_that_mixture_meV_per_atom": 114}, "structure": {"cell": {"a": 3.235, "c": 6.949}, "sites": [["Rh", "1a", 0, 0, 0], ["Ag", "1b", 0, 0, 0.5], ["In", "2h", 0.5, 0.5, 0.2286]], "relaxed_in": "r²SCAN", "before_relaxation": {"source": "a calculated one from the Alexandria database", "space_group": "P4/mmm", "cell": {"a": 3.304, "c": 6.869}, "sites": [["Rh", "1a", 0, 0, 0], ["Ag", "1b", 0, 0, 0.5], ["In", "2h", 0.5, 0.5, 0.23]]}}, "notes_on_the_results": {"notes": ["In a separate calculation of its elastic constants at 0 K, a strain lowered the structure's energy, so it came out mechanically unstable. These values are for it undistorted.", "This is the lowest state found from nine collinear starts. The list's distances and energies, per Rh, are from rougher runs with fewer k-points, on the structure relaxed from parallel spins. With the two compared states relaxed and with the full k-points, the lowest of them loses its moments."]}, "run_times": {"relaxation_and_ground_state": ["The learned potential PET-MAD, first guess at the structure, which DFT may not use (4 atoms): 10 s on 4 vCPUs (AMD EPYC).", "r²SCAN single point, 13 runs: from 6 s (4 atoms, 128 k-points, spin-polarised) to 78 s (16 atoms, 128 k-points, spin-polarised, light settings) on 4 vCPUs, summing to 4.5 min.", "r²SCAN relaxation (4 atoms, 512 k-points, 9 steps): 22 s on 4 vCPUs (Intel Xeon).", "r²SCAN relaxation, 3 runs (4 atoms, 2,800 k-points): from 9 s (5 steps) to 27 s (spin-polarised, 6 steps) on 16 vCPUs, summing to 54 s.", "r²SCAN single point with band energies (4 atoms, 576 k-points, bands at 269 k-points): 16 s on 4 vCPUs (Intel Xeon).", "Together these used 36 vCPU-minutes."]}}